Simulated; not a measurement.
{"formula": "YHfPd4Al2", "space_group": "P-6m2", "property": "plasma frequency and Fermi velocity", "method": {"name": "r²SCAN", "program": "The DFT code and BoltzTraP2 26.3.1", "known_error": "In our tests on 28 metals, its plasma frequencies missed the measured ones by 13% in the median and were mostly too high, most of all in the magnets Fe and FeSn, at 1.7 and 2.6 times the measured."}, "notes": ["BoltzTraP2 interpolated the bands from 135 irreducible k-points. The sums over the Fermi surface are at 300 K, without spin–orbit coupling. The plasma frequency is Drude's, unscreened. All electrons are taken to have one mean free path λ, which isn't calculated. Correlations that make electrons heavier are left out."], "values": {"plasma_frequency_eV": 4.67, "rms_fermi_velocity_1e5_m_per_s": 5.12, "resistivity_times_mean_free_path_1e-16_ohm_m2": 12.3, "lowest_plasma_frequency_eV": 3.3, "highest_plasma_frequency_eV": 5.22, "resistivity_times_mean_free_path_along_best_axis_1e-16_ohm_m2": 10.3, "resistivity_times_mean_free_path_along_worst_axis_1e-16_ohm_m2": 20.2}, "structure": {"cell": {"a": 4.301, "c": 8.879}, "sites": [["Y", "1a", 0, 0, 0], ["Hf", "1d", "1/3", "2/3", 0.5], ["Pd", "2g", 0, 0, 0.344], ["Pd", "2h", "1/3", "2/3", 0.1798], ["Al", "2i", "2/3", "1/3", 0.2626]], "relaxed_in": "r²SCAN", "starting_structure": "a calculated one from the Open Quantum Materials Database"}, "ground_state": {"method": "r²SCAN", "program": "dft", "energy_above_hull_meV_per_atom": 11, "magnetic_order": "none"}, "notes_on_the_results": {"notes": ["The plasma frequency is 5.22 eV in the ab plane and 3.30 along c, with a root mean square of 4.67. On their own k-mesh, these sums have 0.57 states per eV and atom at the Fermi level.", "The resistivity times λ is 10.3 × 10⁻¹⁶ Ω m² in the ab plane and 20.2 along c, with a harmonic mean of 12.3."]}, "run_times": {"this_property": ["r²SCAN single point with band energies, 2 runs (8 atoms, 405 k-points): 19 s (bands at 64 k-points) and 28 s (bands at 135 k-points) on 4 vCPUs (AMD EPYC).", "r²SCAN single point with band energies (8 atoms, 405 k-points, bands at 320 k-points): 20 s on 16 vCPUs (AMD EPYC).", "BoltzTraP2, band interpolation and Boltzmann transport, 2 runs (8 atoms): 5 s (6 bands, 135 irreducible k-points) and 6 s (5 bands, 64 irreducible k-points) on 4 vCPUs (AMD EPYC).", "Together these used 9.2 vCPU-minutes."]}}